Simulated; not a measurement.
{"material": "Ni(111) on LaAlO₃(11−20) (rhombohedral perovskite structure)", "family": "metal films on oxides and halides", "design": {"metal": "Ni(111)", "substrate": "LaAlO3(11-20)"}, "interface": "Ni(111) on LaAlO₃(11−20) (rhombohedral perovskite structure)", "metal_structure": "fcc", "model": "A clean film on a clean face, at 0 K. It is strained to a common cell with at least six of its atoms to a layer, and never to a smaller one or a multiple of that, even where the two lattices match, so it usually meets the face at many different sites. The work of adhesion is the work to part them, or twice the metal's surface energy if that is less. The contact angle follows from it by the Young–Dupré equation.", "method": "r²SCAN+rVV10 with PAW at 450 eV, in the DFT code. The learned potential PET-MAD searched for the face's reconstruction and the film's placing, and DFT relaxed the lowest that it found, with the ceramic's lower half held and the film's outer layers rigid. There is no dipole correction. Each material's crystal and surface energy, and an insulator's band edges, were calculated once beforehand, and aren't among this design's timed runs.", "check_against_measurements": {"summary": "The work of adhesion was compared with published wetting, mostly read at second hand (Harding 1970, Ogino 1973, Li 1992, Gladkikh 2015, and others). Nearly all is of liquid drops, whose works were divided by 0.78, the median ratio of the liquids' measured tensions to the calculated surface energies. On 46 pairs, changes were 0.73 J/m² off, against 0.84 for predicting none, but changes of substrate alone were no better than predicting none, and Fe, Co and Ni on silica came out about 1 J/m² too low. So the least change is supported only for a change of metal. A single contact angle, fitted to all pairs, does better, at 0.60. Pairs that reacted in the laboratory were left out, though some are allowed here, such as Ti on MgO. The angle was not scored, and the height and the barrier are unchecked. Three pairs that were found later, on Y₂O₃ and BaTiO₃, were missed by 0.4 to 0.6 J/m², and leave those figures nearly as they are. Only 16 of the listed crystals were compared, so the rest are unchecked, as are films of Sb, Bi and compounds.", "properties": {"work of adhesion": {"bar": "missed, with an error in a change of 0.73 J/m² where at most 0.45 was allowed, and 73% of signs right where 80% were needed", "least_change_taken_as_resolved": "0.8 J/m²"}}, "failed": {"a work of adhesion's change between two substrates": "an error in a change of 0.68 J/m², against a bar of 0.45 and 0.60 for predicting no change"}}, "known_limit": "The work to part is the strained film's, while the metal's surface energy is the unstrained one. The contact angle, the cap on the work of adhesion and any interface energy therefore mix the two, and may be biased where the strain changes the film's area by over 5%, as it does in this cell. The size of that bias wasn't calculated.", "warnings": ["The pair was screened for reactions by a potential with no spin, which can miss this metal's."], "work_of_adhesion_J_per_m2": 1.46, "work_to_part_J_per_m2": 1.46, "work_to_part_before_sides_relax_J_per_m2": 1.79, "work_to_part_by_PET_MAD_J_per_m2": 1.14, "given_back_as_sides_relax_J_per_m2": {"film": 0.06, "ceramic": 0.26}, "contact_angle_degrees": 114, "metal_surface_energy_J_per_m2": 2.47, "ceramic_surface_energy_mean_of_both_faces_J_per_m2": 1.86, "first_layer_above_highest_ceramic_atom_angstrom": 1.56, "first_layer_to_nearest_ceramic_atom": {"Ni–O": {"least_angstrom": 1.88, "mean_angstrom": 2.46, "film_atoms": 22, "film_atoms_near_the_least": 10, "near_means_within_angstrom": 0.35}, "Ni–La": {"least_angstrom": 2.9, "mean_angstrom": 3.33, "film_atoms": 22, "film_atoms_near_the_least": 9, "near_means_within_angstrom": 0.35}, "Ni–Al": {"least_angstrom": 2.89, "mean_angstrom": 3.43, "film_atoms": 22, "film_atoms_near_the_least": 7, "near_means_within_angstrom": 0.35}}, "in_the_top_angstrom_of_a_cell_of_the_bare_face": "3 O and 2 La", "area_angstrom2": 121.3, "film_principal_strains": [0.0614, -0.002], "angle_as_laid_between_film_shortest_in_plane_bond_and_face_shortest_repeat_degrees": 15.8, "k_mesh": [3, 2, 1], "electron_barrier_with_HSE06_edges_eV": 1.6, "ceramic_HSE06_gap_on_its_mesh_eV": 5.29, "barrier_range_over_the_middle_atoms_eV": 0.35, "barrier_definition": "The bulk's HSE06 conduction edge, lined up on the electrostatic potential at the slab's middle atoms, less the slab's r²SCAN+rVV10 Fermi level. The range is the span of those atoms' line-ups. That span is between single sites of a thin, relaxed slab, and isn't the mean's error. In 173 test designs the innermost atoms alone moved the mean by at most about 0.25 eV.", "bulk_HSE06_and_r2SCAN_edges_seconds_on_16_CPUs": 36, "crystals": ["LaAlO₃ is indexed in R-3c, with a = 5.353 Å, c = 13.077 Å, as DFT relaxed it. It started from the Crystallography Open Database's entry 1521190, which PET-MAD relaxed first."], "structure_relaxed_by_PET_MAD": {"cell_angstrom": [[-7.55, -5.344, 0.0], [7.591, -10.687, 0.0], [0.0, 0.0, 28.696]], "elements": ["O", "O", "O", "O", "O", "O", "O", "O", "O", "La", "La", "La", "La", "La", "La", "Al", "Al", "Al", "Al", "Al", "Al", "O", "O", "O", "O", "O", "O", "O", "O", "O", "O", "O", "O", "O", "O", "O", "O", "O", "O", "La", "La", "La", "La", "La", "La", "Al", "Al", "Al", "Al", "Al", "Al", "O", "O", "O", "O", "O", "O", "O", "O", "O", "O", "O", "O", "O", "O", "O", "O", "O", "O", "La", "La", "La", "La", "La", "La", "Al", "Al", "Al", "Al", "Al", "Al", "O", "O", "O", "O", "O", "O", "O", "O", "O", "O", "O", "O", "O", "O", "O", "O", "O", "O", "La", "La", "La", "La", "La", "La", "Al", "Al", "Al", "Al", "Al", "Al", "O", "O", "O", "O", "O", "O", "O", "O", "O", "Ni", "Ni", "Ni", "Ni", "Ni", "Ni", "Ni", "Ni", "Ni", "Ni", "Ni", "Ni", "Ni", "Ni", "Ni", "Ni", "Ni", "Ni", "Ni", "Ni", "Ni", "Ni", "Ni", "Ni", "Ni", "Ni", "Ni", "Ni", "Ni", "Ni", "Ni", "Ni", "Ni", "Ni", "Ni", "Ni", "Ni", "Ni", "Ni", "Ni", "Ni", "Ni", "Ni", "Ni", "Ni", "Ni", "Ni", "Ni", "Ni", "Ni", "Ni", "Ni", "Ni", "Ni", "Ni", "Ni", "Ni", "Ni", "Ni", "Ni", "Ni", "Ni", "Ni", "Ni", "Ni", "Ni", "Ni", "Ni", "Ni", "Ni", "Ni", "Ni", "Ni", "Ni", "Ni", "Ni", "Ni", "Ni", "Ni", "Ni", "Ni", "Ni", "Ni", "Ni", "Ni", "Ni", "Ni", "Ni"], "positions_angstrom": [[-3.779, -9.016, 5.5], [-3.793, -3.673, 5.5], [3.785, -9.016, 5.5], [0.024, -1.675, 5.5], [0.052, -12.362, 5.5], [0.038, -7.019, 5.5], [-1.878, -5.346, 6.412], [5.7, -10.689, 6.412], [-1.864, -10.689, 6.412], [-1.871, -8.017, 6.418], [-1.884, -2.674, 6.418], [5.693, -8.017, 6.418], [1.898, -2.674, 6.457], [1.925, -13.361, 6.457], [1.911, -8.018, 6.457], [0.009, -10.907, 6.594], [-0.005, -5.563, 6.594], [-0.018, -0.22, 6.594], [-3.737, -10.471, 6.594], [-3.751, -5.128, 6.594], [3.827, -10.471, 6.594], [1.904, -5.345, 6.539], [-5.66, -5.345, 6.539], [1.918, -10.688, 6.539], [-3.713, -6.776, 7.615], [3.864, -12.12, 7.615], [3.851, -6.776, 7.615], [-0.029, -9.258, 7.616], [-0.043, -3.914, 7.616], [-0.016, -14.601, 7.616], [-0.05, -6.543, 8.091], [-0.064, -1.2, 8.091], [-0.037, -11.887, 8.091], [-3.692, -9.49, 8.091], [-3.705, -4.147, 8.091], [3.872, -9.49, 8.091], [1.898, -2.672, 9.063], [1.925, -13.36, 9.063], [1.911, -8.016, 9.063], [1.904, -5.345, 9.209], [-5.66, -5.345, 9.209], [1.918, -10.688, 9.209], [-1.864, -10.688, 9.22], [-1.877, -5.345, 9.22], [5.7, -10.688, 9.22], [-3.774, -8.01, 9.187], [3.803, -13.354, 9.187], [3.789, -8.01, 9.187], [0.033, -8.022, 9.187], [0.019, -2.679, 9.187], [0.046, -13.366, 9.187], [-1.871, -8.016, 9.292], [-1.884, -2.672, 9.292], [5.693, -8.016, 9.292], [0.116, -4.082, 10.464], [0.143, -14.769, 10.464], [0.13, -9.426, 10.464], [-3.871, -6.605, 10.464], [3.707, -11.948, 10.464], [3.693, -6.605, 10.464], [0.109, -1.411, 10.614], [0.136, -12.098, 10.614], [0.123, -6.754, 10.614], [-3.864, -9.277, 10.614], [-3.878, -3.933, 10.614], [3.7, -9.277, 10.614], [-1.871, -5.336, 11.789], [5.701, -10.685, 11.782], [-1.869, -10.695, 11.788], [-1.879, -8.014, 11.848], [-1.872, -2.675, 11.847], [5.69, -8.016, 11.846], [1.902, -2.669, 11.855], [1.922, -13.353, 11.832], [1.904, -8.021, 11.836], [0.036, -10.679, 11.877], [0.031, -5.342, 11.889], [-7.541, -5.342, 11.877], [3.783, -5.347, 11.882], [-3.777, -5.346, 11.881], [3.798, -10.7, 11.875], [1.904, -5.34, 11.999], [-5.657, -5.348, 11.995], [1.918, -10.696, 11.994], [-3.698, -6.788, 13.058], [3.897, -12.18, 13.004], [3.846, -6.78, 13.067], [-0.053, -9.2, 12.998], [-0.038, -3.921, 13.112], [-0.018, -14.594, 13.052], [-3.715, -9.485, 13.456], [-3.704, -4.153, 13.44], [3.841, -9.495, 13.427], [-0.031, -6.538, 13.442], [-0.048, -1.214, 13.432], [-0.014, -11.894, 13.429], [1.912, -2.657, 14.438], [1.918, -13.403, 14.422], [1.912, -7.993, 14.431], [1.933, -5.371, 14.577], [-5.678, -5.31, 14.554], [1.911, -10.699, 14.577], [-1.863, -10.706, 14.637], [-1.867, -5.335, 14.623], [5.682, -10.687, 14.632], [-3.754, -7.907, 14.507], [3.832, -13.281, 14.466], [3.807, -7.947, 14.463], [0.003, -8.105, 14.47], [0.02, -2.742, 14.514], [0.017, -13.451, 14.469], [-1.885, -7.999, 14.576], [-1.861, -2.698, 14.606], [5.689, -8.025, 14.499], [0.15, -4.054, 15.854], [0.015, -14.85, 15.706], [0.05, -9.589, 15.499], [-3.813, -6.442, 15.69], [3.771, -11.82, 15.52], [3.788, -6.625, 15.749], [-4.757, -15.114, 17.388], [-3.068, -13.197, 17.226], [-8.874, -16.647, 17.43], [-7.206, -14.713, 17.295], [-4.075, -17.535, 17.297], [-2.395, -15.6, 17.429], [-0.59, -13.698, 17.226], [-6.502, -17.135, 17.371], [-1.667, -18.038, 17.34], [0.074, -16.134, 17.195], [-5.727, -19.518, 17.351], [-1.031, -20.525, 17.322], [0.709, -18.547, 17.226], [-5.043, -22.038, 17.282], [-3.393, -19.981, 17.332], [-0.297, -22.934, 17.304], [1.385, -20.99, 17.333], [3.125, -19.114, 17.343], [-2.689, -22.492, 17.306], [-5.535, -12.745, 17.32], [3.856, -21.425, 17.234], [-2.023, -24.896, 17.339], [-6.134, -15.713, 19.27], [-4.398, -13.743, 19.267], [-2.718, -11.824, 19.272], [-8.532, -15.216, 19.29], [-5.396, -18.138, 19.26], [-3.724, -16.2, 19.3], [-1.999, -14.191, 19.233], [-7.833, -17.709, 19.269], [-3.015, -18.627, 19.26], [-1.285, -16.676, 19.256], [0.413, -14.76, 19.254], [-2.312, -21.062, 19.237], [-0.612, -19.106, 19.263], [1.095, -17.179, 19.16], [-4.731, -20.599, 19.256], [-1.641, -23.475, 19.252], [0.068, -21.563, 19.281], [1.779, -19.592, 19.274], [-4.043, -23.03, 19.288], [0.768, -23.993, 19.237], [2.461, -22.014, 19.229], [4.187, -20.128, 19.232], [-7.472, -16.265, 21.194], [-5.758, -14.322, 21.194], [-4.044, -12.379, 21.194], [-2.33, -10.436, 21.194], [-6.778, -18.694, 21.194], [-5.064, -16.751, 21.194], [-3.35, -14.808, 21.194], [-1.636, -12.865, 21.194], [-4.37, -19.18, 21.194], [-2.656, -17.237, 21.194], [-0.942, -15.294, 21.194], [-3.676, -21.609, 21.194], [-1.962, -19.666, 21.194], [-0.248, -17.722, 21.194], [1.466, -15.779, 21.194], [-2.983, -24.038, 21.194], [-1.269, -22.094, 21.194], [0.445, -20.151, 21.194], [2.16, -18.208, 21.194], [-0.575, -24.523, 21.194], [1.139, -22.58, 21.194], [2.853, -20.637, 21.194], [-4.724, -15.294, 23.196], [-3.01, -13.35, 23.196], [-8.846, -16.751, 23.196], [-7.132, -14.808, 23.196], [-4.03, -17.722, 23.196], [-2.316, -15.779, 23.196], [-0.602, -13.836, 23.196], [-6.438, -17.237, 23.196], [-1.622, -18.208, 23.196], [0.092, -16.265, 23.196], [-5.744, -19.666, 23.196], [-0.929, -20.637, 23.196], [0.786, -18.694, 23.196], [-5.05, -22.094, 23.196], [-3.336, -20.151, 23.196], [-0.235, -23.066, 23.196], [1.479, -21.123, 23.196], [3.193, -19.18, 23.196], [-2.643, -22.58, 23.196], [-5.418, -12.865, 23.196], [3.887, -21.609, 23.196], [-1.949, -25.009, 23.196]]}, "structure_relaxed_by_DFT": {"cell_angstrom": [[-7.55, -5.344, 0.0], [7.591, -10.687, 0.0], [0.0, 0.0, 28.696]], "elements": ["O", "O", "O", "O", "O", "O", "O", "O", "O", "La", "La", "La", "La", "La", "La", "Al", "Al", "Al", "Al", "Al", "Al", "O", "O", "O", "O", "O", "O", "O", "O", "O", "O", "O", "O", "O", "O", "O", "O", "O", "O", "La", "La", "La", "La", "La", "La", "Al", "Al", "Al", "Al", "Al", "Al", "O", "O", "O", "O", "O", "O", "O", "O", "O", "O", "O", "O", "O", "O", "O", "O", "O", "O", "La", "La", "La", "La", "La", "La", "Al", "Al", "Al", "Al", "Al", "Al", "O", "O", "O", "O", "O", "O", "O", "O", "O", "O", "O", "O", "O", "O", "O", "O", "O", "O", "La", "La", "La", "La", "La", "La", "Al", "Al", "Al", "Al", "Al", "Al", "O", "O", "O", "O", "O", "O", "O", "O", "O", "Ni", "Ni", "Ni", "Ni", "Ni", "Ni", "Ni", "Ni", "Ni", "Ni", "Ni", "Ni", "Ni", "Ni", "Ni", "Ni", "Ni", "Ni", "Ni", "Ni", "Ni", "Ni", "Ni", "Ni", "Ni", "Ni", "Ni", "Ni", "Ni", "Ni", "Ni", "Ni", "Ni", "Ni", "Ni", "Ni", "Ni", "Ni", "Ni", "Ni", "Ni", "Ni", "Ni", "Ni", "Ni", "Ni", "Ni", "Ni", "Ni", "Ni", "Ni", "Ni", "Ni", "Ni", "Ni", "Ni", "Ni", "Ni", "Ni", "Ni", "Ni", "Ni", "Ni", "Ni", "Ni", "Ni", "Ni", "Ni", "Ni", "Ni", "Ni", "Ni", "Ni", "Ni", "Ni", "Ni", "Ni", "Ni", "Ni", "Ni", "Ni", "Ni", "Ni", "Ni", "Ni", "Ni", "Ni", "Ni"], "positions_angstrom": [[-3.779, -9.016, 5.5], [-3.793, -3.673, 5.5], [3.785, -9.016, 5.5], [0.024, -1.675, 5.5], [0.052, -12.362, 5.5], [0.038, -7.019, 5.5], [-1.878, -5.346, 6.412], [5.7, -10.689, 6.412], [-1.864, -10.689, 6.412], [-1.871, -8.017, 6.418], [-1.884, -2.674, 6.418], [5.693, -8.017, 6.418], [1.898, -2.674, 6.457], [1.925, -13.361, 6.457], [1.911, -8.018, 6.457], [0.009, -10.907, 6.594], [-0.005, -5.563, 6.594], [-0.018, -0.22, 6.594], [-3.737, -10.471, 6.594], [-3.751, -5.128, 6.594], [3.827, -10.471, 6.594], [1.904, -5.345, 6.539], [-5.66, -5.345, 6.539], [1.918, -10.688, 6.539], [-3.713, -6.776, 7.615], [3.864, -12.12, 7.615], [3.851, -6.776, 7.615], [-0.029, -9.258, 7.616], [-0.043, -3.914, 7.616], [-0.016, -14.601, 7.616], [-0.05, -6.543, 8.091], [-0.064, -1.2, 8.091], [-0.037, -11.887, 8.091], [-3.692, -9.49, 8.091], [-3.705, -4.147, 8.091], [3.872, -9.49, 8.091], [1.898, -2.672, 9.063], [1.925, -13.36, 9.063], [1.911, -8.016, 9.063], [1.904, -5.345, 9.209], [-5.66, -5.345, 9.209], [1.918, -10.688, 9.209], [-1.864, -10.688, 9.22], [-1.877, -5.345, 9.22], [5.7, -10.688, 9.22], [-3.774, -8.01, 9.187], [3.803, -13.354, 9.187], [3.789, -8.01, 9.187], [0.033, -8.022, 9.187], [0.019, -2.679, 9.187], [0.046, -13.366, 9.187], [-1.871, -8.016, 9.292], [-1.884, -2.672, 9.292], [5.693, -8.016, 9.292], [0.116, -4.082, 10.464], [0.143, -14.769, 10.464], [0.13, -9.426, 10.464], [-3.871, -6.605, 10.464], [3.707, -11.948, 10.464], [3.693, -6.605, 10.464], [0.109, -1.411, 10.614], [0.136, -12.098, 10.614], [0.123, -6.754, 10.614], [-3.864, -9.277, 10.614], [-3.878, -3.933, 10.614], [3.7, -9.277, 10.614], [-1.874, -5.341, 11.77], [5.702, -10.688, 11.772], [-1.868, -10.701, 11.772], [-1.879, -8.019, 11.858], [-1.874, -2.674, 11.857], [5.693, -8.018, 11.857], [1.902, -2.673, 11.862], [1.926, -13.353, 11.844], [1.904, -8.029, 11.843], [0.037, -10.683, 11.883], [0.026, -5.344, 11.889], [-7.54, -5.343, 11.88], [3.784, -5.348, 11.884], [-3.775, -5.347, 11.883], [3.795, -10.7, 11.883], [1.903, -5.337, 11.993], [-5.656, -5.346, 11.99], [1.916, -10.694, 11.988], [-3.701, -6.795, 13.048], [3.895, -12.19, 12.995], [3.841, -6.788, 13.055], [-0.06, -9.198, 12.986], [-0.052, -3.911, 13.085], [-0.017, -14.588, 13.038], [-3.704, -9.49, 13.446], [-3.696, -4.152, 13.439], [3.843, -9.502, 13.421], [-0.039, -6.538, 13.44], [-0.046, -1.213, 13.434], [-0.013, -11.891, 13.431], [1.91, -2.674, 14.418], [1.92, -13.406, 14.417], [1.905, -8.009, 14.403], [1.929, -5.376, 14.567], [-5.672, -5.318, 14.553], [1.908, -10.698, 14.604], [-1.868, -10.721, 14.642], [-1.87, -5.34, 14.633], [5.686, -10.689, 14.632], [-3.752, -7.899, 14.498], [3.833, -13.267, 14.464], [3.803, -7.942, 14.448], [-0.003, -8.124, 14.455], [0.018, -2.774, 14.502], [0.018, -13.469, 14.46], [-1.885, -7.998, 14.567], [-1.859, -2.685, 14.61], [5.686, -8.023, 14.477], [0.141, -4.111, 15.799], [0.028, -14.85, 15.688], [0.035, -9.588, 15.498], [-3.828, -6.457, 15.682], [3.774, -11.813, 15.516], [3.745, -6.646, 15.743], [-4.759, -15.128, 17.435], [-3.049, -13.215, 17.279], [-8.847, -16.646, 17.471], [-7.192, -14.718, 17.338], [-4.065, -17.553, 17.34], [-2.39, -15.603, 17.481], [-0.6, -13.697, 17.28], [-6.502, -17.145, 17.433], [-1.669, -18.062, 17.343], [0.081, -16.126, 17.27], [-5.717, -19.519, 17.368], [-1.02, -20.521, 17.361], [0.737, -18.502, 17.298], [-5.041, -22.027, 17.351], [-3.372, -19.995, 17.39], [-0.287, -22.95, 17.383], [1.375, -20.97, 17.372], [3.153, -19.122, 17.382], [-2.685, -22.488, 17.363], [-5.516, -12.748, 17.309], [3.869, -21.434, 17.294], [-2.012, -24.891, 17.383], [-6.118, -15.707, 19.328], [-4.396, -13.73, 19.328], [-2.711, -11.822, 19.331], [-8.531, -15.212, 19.351], [-5.416, -18.134, 19.327], [-3.726, -16.2, 19.363], [-1.992, -14.199, 19.304], [-7.84, -17.69, 19.339], [-3.012, -18.621, 19.322], [-1.306, -16.689, 19.296], [0.409, -14.748, 19.324], [-2.328, -21.047, 19.303], [-0.608, -19.105, 19.323], [1.096, -17.177, 19.247], [-4.744, -20.57, 19.308], [-1.618, -23.471, 19.323], [0.064, -21.547, 19.345], [1.781, -19.586, 19.334], [-4.039, -23.022, 19.36], [0.801, -23.965, 19.284], [2.468, -22.008, 19.271], [4.191, -20.097, 19.281], [-7.478, -16.243, 21.282], [-5.764, -14.3, 21.282], [-4.05, -12.357, 21.282], [-2.336, -10.414, 21.282], [-6.784, -18.672, 21.282], [-5.07, -16.729, 21.282], [-3.356, -14.786, 21.282], [-1.642, -12.843, 21.282], [-4.376, -19.158, 21.282], [-2.662, -17.215, 21.282], [-0.948, -15.272, 21.282], [-3.683, -21.587, 21.282], [-1.969, -19.644, 21.282], [-0.255, -17.701, 21.282], [1.46, -15.758, 21.282], [-2.989, -24.016, 21.282], [-1.275, -22.073, 21.282], [0.439, -20.13, 21.282], [2.153, -18.186, 21.282], [-0.581, -24.502, 21.282], [1.133, -22.558, 21.282], [2.847, -20.615, 21.282], [-4.73, -15.272, 23.283], [-3.016, -13.329, 23.283], [-8.852, -16.729, 23.283], [-7.138, -14.786, 23.283], [-4.036, -17.701, 23.283], [-2.322, -15.758, 23.283], [-0.608, -13.814, 23.283], [-6.444, -17.215, 23.283], [-1.629, -18.186, 23.283], [0.086, -16.243, 23.283], [-5.75, -19.644, 23.283], [-0.935, -20.615, 23.283], [0.779, -18.672, 23.283], [-5.057, -22.073, 23.283], [-3.343, -20.13, 23.283], [-0.241, -23.044, 23.283], [1.473, -21.101, 23.283], [3.187, -19.158, 23.283], [-2.649, -22.558, 23.283], [-5.424, -12.843, 23.283], [3.881, -21.587, 23.283], [-1.955, -24.987, 23.283]]}, "notes_on_the_results": {"warnings": ["The ceramic's top, from which the height is taken, is at its highest O, and 0.22 Å above the bare face's. Of the atoms in its outer 1 Å, 4 of 9 O have risen by 0.10 to 0.22 Å and 1 of 9 O has sunk by 0.19 Å. The rest have kept their heights within 0.1 Å."]}, "run_times": ["search of a film's placings with PET-MAD (208 atoms): 180 s on 16 vCPUs (AMD EPYC).", "r²SCAN+rVV10 relaxation of a slab (208 atoms): 844 s on 60 vCPUs (AMD EPYC).", "r²SCAN+rVV10 relaxation of a slab, 4 runs (88 to 120 atoms): 90 to 821 s each on 16 vCPUs (AMD EPYC, Intel Xeon).", "r²SCAN+rVV10 levels of a slab (208 atoms): 376 s on 60 vCPUs (Intel Xeon)."]}